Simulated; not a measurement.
{"fragment": "H", "formula": "H", "covered_by": "Si*, 24 in the cell, or 17.7 a nm²", "face": "Ru(10-15)", "about": "Part of a network of reactions for the thermal atomic layer deposition of Ru on itself. The slab was cut from the crystal at rev-vdW-DF2's lattice (a = 2.711, c = 4.276 Å), and is 7.2 Å thick, with its lowest 50% of atoms held. It has narrow (0001) terraces, between steps of both close-packed sorts. In rev-vdW-DF2's tests of this slab with Cl, CO and an adatom, a finer k-mesh than the energies' moved an energy of adsorption by up to 0.01 eV (0.6%), a wider cell (where the site was the same) by 0.01 eV (0.6%), and more held layers by 0.13 eV (7.0%), where the percentages are of those energies' mean size.", "method": "Plane-wave PAW DFT in our DFT code. rev-vdW-DF2 made the structures and vibrations, from starts that learned potentials proposed, and r²SCAN+rVV10, optB88-vdW and RPBE are single points on those structures. optB88-vdW is close kin to rev-vdW-DF2, so their agreement shows little. RPBE has no dispersion, so it binds large fragments too weakly, to the slab and to each other. A star marks what is adsorbed. Energies are electronic, with no zero-point energy unless they say so. PET-MAD ran with D3 dispersion. The slab is Ru80, with its lowest 40 atoms held, in a cell of 1.35 nm² by 25 Å, with a dipole correction. Its k-mesh is 2×2 shifted for structures and 3×3 for energies, which are extrapolated from a Gaussian smearing of 0.2 eV. Each energy had a search for lower electronic states. rev-vdW-DF2's also tested for a magnet, and the other methods have spin only where it found one. In a bond or a structure the slab's atoms are marked (s) and the layer's (l), and z is from the slab's highest atom under the layer alone. Atoms count as bonded within 1.22 times the sum of their covalent radii plus 0.1 Å, and hollows of different stacking aren't told apart. Wavenumbers are with the slab held still, so by the reduced mass the stretch of a bond to one of its atoms is too low, by up to about half where that atom is much the lighter. The layer is held still too, so the stretch of a heavy atom's bond to one of its light atoms can be several times too low. The layer serves as the surface. Its atoms stay near their places in the lowest arrangement found in which all touch the slab, and none of the slab's moves by over about 1.8 Å. Each energy is taken against that layer alone. Whatever the equation names is added to the whole layer. Whether such a layer would form, or last at a process's temperature, isn't tested here.", "the_layer_alone_in_rev-vdW-DF2": {"copies_by_their_bonds": {"Si to 5 Ru": 8, "Si to 2 Ru": 7, "Si to 3 Ru": 6, "Si to 1 Ru": 3}, "contacts_of_bonding_length_between_copies": {"Si–Si": 47}, "it_rebuilds_the_face": "It moves atoms of the slab by up to about 0.9 Å."}, "known_errors": ["Against 9 binding energies of H, O and small molecules on Ru, Rh and Ir, derived from measurements, the mean absolute error was 0.33 eV (29% of the mean size) in rev-vdW-DF2, 0.49 (43%) in r²SCAN+rVV10, 0.33 (29%) in optB88-vdW and 0.29 (25%) in RPBE. In rev-vdW-DF2, all of them were too strong. RPBE's error is mostly that of NH₃ and two alkanes, which it binds too weakly or not at all. In rev-vdW-DF2, 7 differences between them of over 0.2 eV (0.61 on average) were 25% off, and 100% had the right sign. So rev-vdW-DF2 missed our pass mark (0.2 eV and 25%, with differences under 50% off and 85% right in sign). Trends between faces are barely tested. No measured case had a halogen, a precursor or a large ligand, or was on Mo or a compound.", "That check is of clean faces. Among spectators only two values were checked, water's binding among O on Ru and CO's barrier to burning among O on Rh (with 0.44 of a layer, against the measured 0.5), and the mean absolute error was 0.18 eV (20% of the mean size) in rev-vdW-DF2, 0.33 (37%) in r²SCAN+rVV10, 0.18 (21%) in optB88-vdW and 0.27 (30%) in RPBE. These are too few for a pass.", "A lower arrangement may exist. A fragment that is no step's reactant has seldom had such a start.", "Of 161 random states and tops on covered faces, a search twice as long from another seed found one lower by over 0.1 eV for 29 (18%), by 1.12 eV at most, and only a higher one for 25. It found one for 1 of the 2 that had none.", "In 14 random cases with no spin in the narrower cells, VASP's r²SCAN+rVV10 gave the saddles' heights over their two ends within 0.008 eV of this program's on average (1.0% of their mean size), and 0.04 eV at worst."], "search": "The learned potential PET-MAD relaxed 32 starts. Another learned potential relaxed the lowest again, with more starts. DFT relaxed 3 of the proposed structures.", "reaction": "0.5 H2(g) → H*", "its_energy_eV": {"covered": {"rev-vdW-DF2": -0.73, "r²SCAN+rVV10": -0.77, "optB88-vdW": -0.77, "RPBE": -0.67, "range": "0.10 eV, 14% of their mean size (0.04 eV without RPBE)", "signs": "agree"}, "clean": {"rev-vdW-DF2": -0.64, "r²SCAN+rVV10": -0.76, "optB88-vdW": -0.61, "RPBE": -0.53}}, "rise_from_the_clean_face_eV": {"rev-vdW-DF2": -0.09, "r²SCAN+rVV10": -0.02, "optB88-vdW": -0.17, "RPBE": -0.15, "range": "0.15 eV, 140% of their mean size (0.15 eV without RPBE)", "signs": "too near zero to tell"}, "in_rev-vdW-DF2": {"bonded": "H to 1 Si", "bonded_on_the_clean_face": "H to 2 Ru", "bonds_to_the_slab_Å": {"H1–Si(l)": [1.5]}, "bader_charge_e": -0.62, "work_function_eV": {"the_layer_alone": 4.59, "with_it": 4.57}, "wavenumbers_cm-1": "522 549 2056", "structure_Å": "H1 0.00 0.00 4.10; Si(l) 0.28 0.26 2.65"}, "doubts": ["Some of these results are doubtful; see the notes after them."], "notes_on_the_results": {"doubts": ["H* moves distant atoms of the slab or the layer by up to 0.54 Å, so its energy may include a change of the face itself.", "The layer itself may not last. In rev-vdW-DF2 a structure of it in which a copy rose out of contact with the slab lay 1.55 eV lower, and was set aside."]}, "run_times": ["a search for a fragment's layers with the learned potential PET-MAD (112 atoms): 3,566 s on 16 vCPUs (AMD EPYC).", "anneals by molecular dynamics, and relaxations with a learned potential, and not DFT (104 atoms): 140 s on one shared H100.", "relaxations with a learned potential, and not DFT, 2 runs (104 to 105 atoms): 2 to 12 s each on one shared H100.", "rev-vdW-DF2 relaxation of a slab in our DFT code, 8 runs (104 to 105 atoms): 120 to 423 s each on 16 vCPUs (AMD EPYC, Intel Xeon).", "rev-vdW-DF2 single point on a slab in our DFT code, with a search for lower electronic states, 3 runs (104 to 105 atoms): 62 to 785 s each on 16 vCPUs (AMD EPYC).", "a search for a fragment's poses with the learned potential PET-MAD (105 atoms): 148 s on 16 vCPUs (AMD EPYC).", "r²SCAN+rVV10 single point on a slab in our DFT code, with a search for lower electronic states, 2 runs (104 to 105 atoms): 283 to 461 s each on 16 vCPUs (AMD EPYC, Intel Xeon).", "optB88-vdW single point on a slab in our DFT code, with a search for lower electronic states, 2 runs (104 to 105 atoms): 80 to 239 s each on 16 vCPUs (AMD EPYC, Intel Xeon).", "RPBE single point on a slab in our DFT code, with a search for lower electronic states, 2 runs (104 to 105 atoms): 81 to 93 s each on 16 vCPUs (AMD EPYC, Intel Xeon).", "rev-vdW-DF2 force constants of an adsorbate by finite differences in our DFT code (105 atoms): 125 s on 16 vCPUs (AMD EPYC)."]}